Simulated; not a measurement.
{"formula": "NaBaLaCl6", "space_group": "P-31c", "property": "spin–orbit splittings at the band edges", "method": {"name": "r²SCAN with spin–orbit coupling", "program": "dft", "known_error": "In our tests on 11 semiconductors with no atom heavier than tellurium, r²SCAN's split-off energies were typically 5% under the measured ones (in Carrier and Wei, arXiv:cond-mat/0403409), while its gaps are usually too narrow, and its spin splittings have had only one test against measurement (Sakano et al., arXiv:1205.3005)."}, "notes": ["The bands, and so the gap, were made self-consistent with spin–orbit coupling, with no atom moved.", "The crystal has an inversion, which with time reversal keeps every level twofold, so no band's spins are split.", "Coordinates of k are in the reciprocal axes of the conventional cell.", "The remaining notes are on the crystal's structure and ground state.", "The gap of a halide in r²SCAN+rVV10 is typically 25 to 35% too narrow, by our tests."], "values": {"r²SCAN_gap_without_the_coupling_eV": 5.26, "r²SCAN_gap_with_the_coupling_eV": 5.18, "valence_top_at": "near k = (0.25, 0, 0)", "conduction_bottom_at": "M", "valence_spin_splitting_meV": 0, "valence_spin_splitting_coefficient_α_eV_Å": 0, "conduction_spin_splitting_meV": 0, "conduction_spin_splitting_coefficient_α_eV_Å": 0}, "structure": {"cell": {"a": 7.142, "c": 13.08}, "sites": [["Na", "2c", "1/3", "2/3", 0.25], ["Ba", "2b", 0, 0, 0], ["La", "2d", "2/3", "1/3", 0.25], ["Cl", "12i", -0.0025, 0.3549, 0.6312]], "relaxed_in": "r²SCAN+rVV10", "starting_structure": "a calculated one from the Alexandria database"}, "ground_state": {"method": "r²SCAN+rVV10", "program": "dft", "energy_above_hull_meV_per_atom": 106, "magnetic_order": "none"}, "notes_on_the_results": {"notes": ["Without the coupling, neither edge is a threefold level that lies clear of the other bands, so no split-off energy is given."]}, "run_times": {"this_property": ["r²SCAN single point, 2 runs (18 atoms): 21 s (32 k-points) and 30 s (75 k-points) on 4 vCPUs (Intel Xeon).", "r²SCAN single point with band energies, 2 runs (18 atoms, 32 k-points): 5 s (bands at 26 k-points) and 11 s (bands at 19 k-points) on 16 vCPUs.", "r²SCAN+SOC single point with band energies (18 atoms, 32 k-points, with a search for the band edges over many further k-points): 40 s on 16 vCPUs (Intel Xeon).", "Together these used 18 vCPU-minutes."]}}